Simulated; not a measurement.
{"formula": "Na2PuSnCl8", "space_group": "P2/m", "property": "orbital make-up of the electronic states", "method": {"name": "r²SCAN+U (U = 1 eV on Pu), with Löwdin's projections of the states", "program": "dft", "known_error": "We haven't tested it with a U on an f shell, and without a U another choice of orbitals often changes a share by 10 to 60% of itself, and typically moves a centre by 0.1 eV, or by 0.3 for an early metal's d and 0.7 for a metal's p."}, "notes": ["The DFT code projects the states on free atoms' orbitals, made orthogonal by Löwdin's method, and our own script averages over energy, so counts and shares are approximate.", "A shell's centre is the mean energy of the middle 80% of its filled states, over all its element's atoms, and its marks are the means around their 10% and 90% points. Its count includes its share of the bonds, so a formally empty shell has one too.", "Energies are from the valence-band top, and states are counted down to −12 eV, or −17 for Pu 6d, Sn 5s, Sn 5p and Cl 3p. A shell may have gaps between its marks, so its centre is a mean and needn't be a level. Weight in a distant band can pull a mark far out, and the centre too.", "The U lowers the filled states of the shell that it acts on and raises the empty ones, so these figures depend on its size.", "In reality the 5f states of Pu are much changed by spin–orbit coupling and by correlation, which are left out, so their figures are only a rough guide.", "The shares of the highest filled and the lowest empty state are means over any states that are degenerate with them. Those within 0.3 eV can differ, since a flatter band nearby can outweigh that state.", "The rest of the states lies in shells that aren't named, such as most elements' outer s, or in no orbital, as between the atoms. Most metals' empty p shells aren't projected on, so their neighbours' counts and shares take in part of that weight.", "The d shell of Pu is wide enough to take in part of the neighbours' states, so its weight in the filled states can be too high.", "These states are calculated without spin–orbit coupling, which would split Sn 5p.", "The remaining notes are on the crystal's structure and ground state.", "r²SCAN+U can choose the wrong magnetic order, or give one to a crystal that really has none."], "caution": "The crystal's structure or ground state is in some doubt; see the notes after the results.", "values": {"filled_shells": {"Pu 6d": {"electrons_per_atom": 1.7, "centre_eV": null, "lower_mark_eV": null, "upper_mark_eV": -2.8}, "Pu 5f": {"electrons_per_atom": 5.2, "centre_eV": -1.03, "lower_mark_eV": -2.6, "upper_mark_eV": -0.5}, "Sn 5s": {"electrons_per_atom": 1.5, "centre_eV": -5.93, "lower_mark_eV": -11.2, "upper_mark_eV": -0.1}, "Sn 5p": {"electrons_per_atom": 1.5, "centre_eV": null, "lower_mark_eV": null, "upper_mark_eV": -4.1}, "Cl 3p": {"electrons_per_atom": 5.5, "centre_eV": -3.12, "lower_mark_eV": -4.5, "upper_mark_eV": -2.2}}, "shares_within_0.3_eV_of_the_valence_band_top_percent": {"Cl 3p": 52, "Sn 5s": 39, "Pu 6d": 3, "Pu 5f": 1, "the rest": 5}, "shares_within_0.3_eV_of_the_conduction_band_bottom_percent": {"Cl 3p": 48, "Sn 5s": 39, "Pu 6d": 6, "Pu 5f": 1, "the rest": 5}, "shares_of_the_highest_filled_state_percent": {"Cl 3p": 55, "Sn 5s": 38, "Pu 5f": 1, "the rest": 5}, "shares_of_the_lowest_empty_state_percent": {"Cl 3p": 45, "Sn 5s": 39, "Pu 6d": 8, "the rest": 8}}, "structure": {"cell": {"a": 6.25, "b": 8.359, "c": 6.468, "beta": 92.94}, "sites": [["Na", "2i", 0, 0.2519, 0], ["Pu", "1g", 0.5, 0, 0.5], ["Sn", "1h", 0.5, 0.5, 0.5], ["Cl", "2m", 0.2277, 0, 0.1692], ["Cl", "2n", 0.2321, 0.5, 0.1853], ["Cl", "4o", 0.2837, 0.2583, 0.661]], "relaxed_in": "r²SCAN+U (U = 1 eV on Pu)", "starting_structure": "a calculated one from the Alexandria database"}, "ground_state": {"method": "r²SCAN+U", "program": "dft", "energy_above_hull_meV_per_atom": 82, "magnetic_order": "antiferromagnetic"}, "notes_on_the_results": {"notes": ["Part of Pu 6d lies far down, among the s bands, which pull its lower mark down to −15.6 eV, and can pull its centre too, which comes out at −6.42 eV, so neither is given as a value.", "Part of Sn 5p lies far down, among the s bands, which pull its lower mark down to −15.5 eV, and can pull its centre too, which comes out at −6.91 eV, so neither is given as a value.", "The remaining notes are on the crystal's structure and ground state.", "The ground state's moments on plutonium are the spins alone, without the orbital moments that spin–orbit coupling brings. The real moments on plutonium, and their order, may be quite different, or they may vanish.", "The electrons with a U may settle in several states, and this is the lowest that a search found in this cell."]}, "run_times": {"this_property": ["r²SCAN+U single point with density of states (24 atoms, 60 k-points, 315-point k-mesh for the density of states, spin-polarised): 5.1 min on 16 vCPUs (Intel Xeon)."]}}